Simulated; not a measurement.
{"series": "A free film of rutile (P4₂/mnm) GeO2 with (110) faces, at its crystal's own lattice, bare", "what_changes": "the thickness", "about": "These values are gathered from the members' own records, and the series may have further members that aren't given here. A pair of members is compared in the methods that have both. The methods disagree on it if two put it in opposite orders, each by more than any stated margin, and it's otherwise too close to tell if one is within that margin. Signs are counted likewise. A percentage is null where the mean size is within the margin. Agreement between methods doesn't show that they're right.", "quantities": [{"quantity": "the mean surface energy of its two faces, in J/m²", "methods_and_checks": ["Single points, in VASP unless another code is named, on r²SCAN+rVV10 structures that the learned potential PET-MAD searched, at 0 K with static nuclei. One-shot HSE06 is HSE06's energy and levels on r²SCAN+rVV10's orbitals, without self-consistency. r²SCAN+rVV10's bare surface energies, as means over Wulff shapes, against 17 measured on oxides, nearly all by calorimetry on powders: 28% off on average (our mark is 25%), and 7 are too large in size; the changes between them are 79% off (mark 50%), and 37 of 49 go the right way. This missed our marks. The measurements disagree too: monoclinic ZrO2 has 3.45 J/m² by its heat of solution (Radha et al., 2009), and 1.93 by that of adsorbing water (Drazin and Castro, 2015). r²SCAN+rVV10's shifts of the outer atoms, against 18 from diffraction on TiO2, Al2O3, MgO and ZnO: 64% off on average (our mark is 40%), and 12 are too large in size; 16 of 18 have the right sign. This missed our marks. A search with twice the effort, from another seed, found a lower form, by over 0.02 J/m², in 0 of 40 bare films that keep their phase. The largest gain was 0.00 J/m², or 0% of their mean surface energy. The records give the forms so found, but a film with no such start may have missed as much."], "members": [{"member": "2 layers", "r²SCAN+rVV10": 1.214, "r²SCAN": 0.958, "PBEsol": 0.811, "LDA": 1.096, "one-shot HSE06": 0.822, "HSE06": 0.817}, {"member": "3 layers", "r²SCAN+rVV10": 1.533, "r²SCAN": 1.273, "PBEsol": 1.112, "LDA": 1.374, "one-shot HSE06": 1.149, "HSE06": 1.141}, {"member": "4 layers", "r²SCAN+rVV10": 1.423, "r²SCAN": 1.157, "PBEsol": 0.999, "LDA": 1.276, "one-shot HSE06": 1.027}, {"member": "6 layers", "r²SCAN+rVV10": 1.452, "r²SCAN": 1.186, "PBEsol": 1.027, "LDA": 1.299, "one-shot HSE06": 1.056}, {"member": "8 layers", "r²SCAN+rVV10": 1.457, "r²SCAN": 1.19, "PBEsol": 1.033, "LDA": 1.303, "one-shot HSE06": 1.061}], "agreement": {"margin": 0.02, "all methods": {"on_each_member's_sign": {"agree": 5, "disagree": 0}, "on_each_pair's_order": {"agree": 9, "disagree": 0, "too_close_to_tell": 1}}, "r²SCAN against r²SCAN+rVV10": {"on_each_member's_sign": {"agree": 5, "disagree": 0}, "on_each_pair's_order": {"agree": 9, "disagree": 0, "too_close_to_tell": 1}, "mean_difference": -0.263, "mean_absolute_difference_as_percent_of_the_mean_size": 18.6, "mean_absolute_difference_in_changes_between_members_as_percent_of_their_mean_size": 4.2}, "PBEsol against r²SCAN+rVV10": {"on_each_member's_sign": {"agree": 5, "disagree": 0}, "on_each_pair's_order": {"agree": 9, "disagree": 0, "too_close_to_tell": 1}, "mean_difference": -0.419, "mean_absolute_difference_as_percent_of_the_mean_size": 29.6, "mean_absolute_difference_in_changes_between_members_as_percent_of_their_mean_size": 7.0}, "LDA against r²SCAN+rVV10": {"on_each_member's_sign": {"agree": 5, "disagree": 0}, "on_each_pair's_order": {"agree": 9, "disagree": 0, "too_close_to_tell": 1}, "mean_difference": -0.146, "mean_absolute_difference_as_percent_of_the_mean_size": 10.3, "mean_absolute_difference_in_changes_between_members_as_percent_of_their_mean_size": 13.2}, "one-shot HSE06 against r²SCAN+rVV10": {"on_each_member's_sign": {"agree": 5, "disagree": 0}, "on_each_pair's_order": {"agree": 9, "disagree": 0, "too_close_to_tell": 1}, "mean_difference": -0.393, "mean_absolute_difference_as_percent_of_the_mean_size": 27.7, "mean_absolute_difference_in_changes_between_members_as_percent_of_their_mean_size": 4.2}, "HSE06 against r²SCAN+rVV10": {"on_each_member's_sign": {"agree": 2, "disagree": 0}, "on_each_pair's_order": {"agree": 1, "disagree": 0}, "mean_difference": -0.394, "mean_absolute_difference_as_percent_of_the_mean_size": 28.7, "mean_absolute_difference_in_changes_between_members_as_percent_of_their_mean_size": 1.6}}}, {"quantity": "the film's energy over the compound's usual crystal, in meV per cation", "methods_and_checks": ["Single points, in VASP unless another code is named, on r²SCAN+rVV10 structures that the learned potential PET-MAD searched, at 0 K with static nuclei. One-shot HSE06 is HSE06's energy and levels on r²SCAN+rVV10's orbitals, without self-consistency. r²SCAN+rVV10's bare surface energies, as means over Wulff shapes, against 17 measured on oxides, nearly all by calorimetry on powders: 28% off on average (our mark is 25%), and 7 are too large in size; the changes between them are 79% off (mark 50%), and 37 of 49 go the right way. This missed our marks. The measurements disagree too: monoclinic ZrO2 has 3.45 J/m² by its heat of solution (Radha et al., 2009), and 1.93 by that of adsorbing water (Drazin and Castro, 2015). r²SCAN+rVV10's shifts of the outer atoms, against 18 from diffraction on TiO2, Al2O3, MgO and ZnO: 64% off on average (our mark is 40%), and 12 are too large in size; 16 of 18 have the right sign. This missed our marks. A search with twice the effort, from another seed, found a lower form, by over 0.02 J/m², in 0 of 40 bare films that keep their phase. The largest gain was 0.00 J/m², or 0% of their mean surface energy. The records give the forms so found, but a film with no such start may have missed as much."], "members": [{"member": "2 layers", "r²SCAN+rVV10": 678.1, "r²SCAN": 535.6, "PBEsol": 453.1, "LDA": 612.4, "one-shot HSE06": 459.4, "HSE06": 456.7}, {"member": "3 layers", "r²SCAN+rVV10": 570.9, "r²SCAN": 474.1, "PBEsol": 414.4, "LDA": 511.7, "one-shot HSE06": 427.9, "HSE06": 425.2}, {"member": "4 layers", "r²SCAN+rVV10": 397.5, "r²SCAN": 323.3, "PBEsol": 279.1, "LDA": 356.6, "one-shot HSE06": 286.9}, {"member": "6 layers", "r²SCAN+rVV10": 270.5, "r²SCAN": 220.8, "PBEsol": 191.3, "LDA": 242.0, "one-shot HSE06": 196.7}, {"member": "8 layers", "r²SCAN+rVV10": 203.5, "r²SCAN": 166.3, "PBEsol": 144.3, "LDA": 182.0, "one-shot HSE06": 148.2}], "agreement": {"margin": 3.0, "all methods": {"on_each_member's_sign": {"agree": 5, "disagree": 0}, "on_each_pair's_order": {"agree": 10, "disagree": 0}}, "r²SCAN against r²SCAN+rVV10": {"on_each_member's_sign": {"agree": 5, "disagree": 0}, "on_each_pair's_order": {"agree": 10, "disagree": 0}, "mean_difference": -80.1, "mean_absolute_difference_as_percent_of_the_mean_size": 18.9, "mean_absolute_difference_in_changes_between_members_as_percent_of_their_mean_size": 20.6}, "PBEsol against r²SCAN+rVV10": {"on_each_member's_sign": {"agree": 5, "disagree": 0}, "on_each_pair's_order": {"agree": 10, "disagree": 0}, "mean_difference": -128.0, "mean_absolute_difference_as_percent_of_the_mean_size": 30.1, "mean_absolute_difference_in_changes_between_members_as_percent_of_their_mean_size": 32.7}, "LDA against r²SCAN+rVV10": {"on_each_member's_sign": {"agree": 5, "disagree": 0}, "on_each_pair's_order": {"agree": 10, "disagree": 0}, "mean_difference": -43.2, "mean_absolute_difference_as_percent_of_the_mean_size": 10.2, "mean_absolute_difference_in_changes_between_members_as_percent_of_their_mean_size": 9.5}, "one-shot HSE06 against r²SCAN+rVV10": {"on_each_member's_sign": {"agree": 5, "disagree": 0}, "on_each_pair's_order": {"agree": 10, "disagree": 0}, "mean_difference": -120.0, "mean_absolute_difference_as_percent_of_the_mean_size": 28.4, "mean_absolute_difference_in_changes_between_members_as_percent_of_their_mean_size": 31.7}, "HSE06 against r²SCAN+rVV10": {"on_each_member's_sign": {"agree": 2, "disagree": 0}, "on_each_pair's_order": {"agree": 1, "disagree": 0}, "mean_difference": -184.0, "mean_absolute_difference_as_percent_of_the_mean_size": 29.4, "mean_absolute_difference_in_changes_between_members_as_percent_of_their_mean_size": 70.6}}}, {"quantity": "the film's gap, in eV", "methods_and_checks": ["Single points, in VASP unless another code is named, on r²SCAN+rVV10 structures that the learned potential PET-MAD searched, at 0 K with static nuclei. One-shot HSE06 is HSE06's energy and levels on r²SCAN+rVV10's orbitals, without self-consistency. The crystals' ionisation energies in HSE06, one-shot or self-consistent, against 9 from photoemission on oxides and GaN: 7% off on average (our mark is 10%), and 3 are too large in size; the changes between them are 71% off (mark 50%), and 24 of 27 go the right way. This missed our marks. A search with twice the effort, from another seed, found a lower form, by over 0.02 J/m², in 0 of 40 bare films that keep their phase. The largest gain was 0.00 J/m², or 0% of their mean surface energy. The records give the forms so found, but a film with no such start may have missed as much. One-shot gaps are wider than self-consistent ones by 10% in TiO2, 32% in CeO2, and within 5% of them in our other compounds that had both."], "members": [{"member": "2 layers", "r²SCAN+rVV10": 2.53, "one-shot HSE06": 3.71, "HSE06": 3.72}, {"member": "3 layers", "r²SCAN+rVV10": 1.99, "one-shot HSE06": 3.16, "HSE06": 3.16}, {"member": "4 layers", "r²SCAN+rVV10": 2.2, "one-shot HSE06": 3.38}, {"member": "6 layers", "r²SCAN+rVV10": 2.16, "one-shot HSE06": 3.34}, {"member": "8 layers", "r²SCAN+rVV10": 2.16, "one-shot HSE06": 3.35}], "agreement": {"margin": 0.05, "all methods": {"on_each_member's_sign": {"agree": 5, "disagree": 0}, "on_each_pair's_order": {"agree": 7, "disagree": 0, "too_close_to_tell": 3}}, "one-shot HSE06 against r²SCAN+rVV10": {"on_each_member's_sign": {"agree": 5, "disagree": 0}, "on_each_pair's_order": {"agree": 7, "disagree": 0, "too_close_to_tell": 3}, "mean_difference": 1.18, "mean_absolute_difference_as_percent_of_the_mean_size": 53.4, "mean_absolute_difference_in_changes_between_members_as_percent_of_their_mean_size": 3.6}, "HSE06 against r²SCAN+rVV10": {"on_each_member's_sign": {"agree": 2, "disagree": 0}, "on_each_pair's_order": {"agree": 1, "disagree": 0}, "mean_difference": 1.18, "mean_absolute_difference_as_percent_of_the_mean_size": 52.2, "mean_absolute_difference_in_changes_between_members_as_percent_of_their_mean_size": 3.7}}}, {"quantity": "the crystal's ionisation energy through the film's faces, as their mean, in eV", "methods_and_checks": ["Single points, in VASP unless another code is named, on r²SCAN+rVV10 structures that the learned potential PET-MAD searched, at 0 K with static nuclei. One-shot HSE06 is HSE06's energy and levels on r²SCAN+rVV10's orbitals, without self-consistency. The crystals' ionisation energies in HSE06, one-shot or self-consistent, against 9 from photoemission on oxides and GaN: 7% off on average (our mark is 10%), and 3 are too large in size; the changes between them are 71% off (mark 50%), and 24 of 27 go the right way. This missed our marks. A search with twice the effort, from another seed, found a lower form, by over 0.02 J/m², in 0 of 40 bare films that keep their phase. The largest gain was 0.00 J/m², or 0% of their mean surface energy. The records give the forms so found, but a film with no such start may have missed as much. One-shot gaps are wider than self-consistent ones by 10% in TiO2, 32% in CeO2, and within 5% of them in our other compounds that had both."], "members": [{"member": "2 layers", "r²SCAN+rVV10": 8.27, "one-shot HSE06": 9.14, "HSE06": 9.19}, {"member": "3 layers", "r²SCAN+rVV10": 8.49, "one-shot HSE06": 9.39, "HSE06": 9.42}, {"member": "4 layers", "r²SCAN+rVV10": 8.54, "one-shot HSE06": 9.43}, {"member": "6 layers", "r²SCAN+rVV10": 8.48, "one-shot HSE06": 9.38}, {"member": "8 layers", "r²SCAN+rVV10": 8.48, "one-shot HSE06": 9.37}], "agreement": {"margin": 0.05, "all methods": {"on_each_member's_sign": {"agree": 5, "disagree": 0}, "on_each_pair's_order": {"agree": 5, "disagree": 0, "too_close_to_tell": 5}}, "one-shot HSE06 against r²SCAN+rVV10": {"on_each_member's_sign": {"agree": 5, "disagree": 0}, "on_each_pair's_order": {"agree": 5, "disagree": 0, "too_close_to_tell": 5}, "mean_difference": 0.89, "mean_absolute_difference_as_percent_of_the_mean_size": 10.5, "mean_absolute_difference_in_changes_between_members_as_percent_of_their_mean_size": 12.7}, "HSE06 against r²SCAN+rVV10": {"on_each_member's_sign": {"agree": 2, "disagree": 0}, "on_each_pair's_order": {"agree": 1, "disagree": 0}, "mean_difference": 0.925, "mean_absolute_difference_as_percent_of_the_mean_size": 11.0, "mean_absolute_difference_in_changes_between_members_as_percent_of_their_mean_size": 4.5}}}, {"quantity": "the mean surface stress, in N/m", "methods_and_checks": ["Single points, in VASP unless another code is named, on r²SCAN+rVV10 structures that the learned potential PET-MAD searched, at 0 K with static nuclei. One-shot HSE06 is HSE06's energy and levels on r²SCAN+rVV10's orbitals, without self-consistency. It hasn't been checked against measurements. A search with twice the effort, from another seed, found a lower form, by over 0.02 J/m², in 0 of 40 bare films that keep their phase. The largest gain was 0.00 J/m², or 0% of their mean surface energy. The records give the forms so found, but a film with no such start may have missed as much."], "members": [{"member": "2 layers", "r²SCAN+rVV10": 2.25}, {"member": "3 layers", "r²SCAN+rVV10": 0.81}, {"member": "4 layers", "r²SCAN+rVV10": 1.78}, {"member": "6 layers", "r²SCAN+rVV10": 1.48}, {"member": "8 layers", "r²SCAN+rVV10": 1.32}]}]}